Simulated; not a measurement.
{"formula": "ZnS", "space_group": "P6_3mc", "property": "point defect", "of": {"defect": "Cl on S's site", "site": ["S", "2a", 0, 0, 0.1251]}, "method": {"name": "r²SCAN supercell at one k-point, searched from several starting structures in PBEsol, corrected for its size, and set against HSE06's band edges, with the energies of the states that are stable or nearly so from a larger supercell of 192 atoms", "program": "VASP 6.6.1, with our DFT code for the band edges and the permittivity, and pydefect 0.10.1 for the correction", "known_error": "Twenty donors' levels were 0.15 eV from measured ones on average, but the seven deeper than 0.1 eV were 0.4 off and the worst 1.4; formation energies were 0.5 eV off for Schottky and Frenkel pairs, nearly all in halides, and a like calculation of neutral oxygen vacancies was 0.8 eV off; those tests had no larger supercell."}, "notes": ["The remaining notes are on the crystal's structure and ground state.", "The gap in r²SCAN is typically 20 to 30% too narrow, by our tests."], "caution": "Some of these results are doubtful; see the notes after them.", "structure": {"cell": {"a": 3.81, "c": 18.689}, "sites": [["Zn", "2a", 0, 0, 0], ["Zn", "2b", "1/3", "2/3", 0.1668], ["Zn", "2b", "1/3", "2/3", 0.8332], ["S", "2a", 0, 0, 0.1251], ["S", "2b", "1/3", "2/3", 0.2916], ["S", "2b", "1/3", "2/3", 0.9581]], "relaxed_in": "r²SCAN", "starting_structure": "a calculated one from the Materials Project"}, "values": {"host_band_gap_eV": 3.39, "stable_charges": [1, -1], "further_charges_may_be_stable": true, "transition_levels": [{"charges": "+1/-1", "above_valence_band_eV": 3.29, "below_conduction_band_eV": 0.1}], "formation_energy_with_fermi_level_at_valence_band_top_eV": {"+1": -1.44, "-1": 5.14}, "formation_energy_with_fermi_level_in_mid_gap_eV": 0.26, "growth_for_these_energies": {"favours_the_defect": "most", "chemical_potentials_from_elements_at_0_K_eV": {"Cl": -2.07, "S": -1.96}, "in_equilibrium_with": ["elemental Zn", "solid ZnCl₂ from the Materials Project"]}}, "ground_state": {"method": "r²SCAN", "program": "our DFT code", "energy_above_hull_meV_per_atom": 0, "magnetic_order": "none"}, "notes_on_the_results": {"notes": ["Charges from +1 to −1 were calculated, in a supercell of 84 atoms whose images lie 10.1 Å apart. There, at one mean-value k-point, away from Γ, VASP relaxed 37 defect structures with PBEsol, and then, with r²SCAN, the best at each charge that the defect held. A relaxation stops, often at its first step in the second functional, once it is predicted to gain under 4 meV more in the first or 8 meV in the second, and that gain is counted. One that runs out of steps may have up to 50 meV left. The size correction (after Kumagai and Oba) uses a static permittivity of 8.4 to 8.6 by axis. Each of three sites of S had its own search through the charges. The numbers here are for the site S1, on which the defect costs least in r²SCAN, to within 0.05 eV, at a charge of −1.", "Aligned by the mean electrostatic potential, HSE06's valence-band top lies 0.46 eV below r²SCAN's, and its conduction-band bottom 0.20 eV above r²SCAN's, whose gap is 2.73 eV with the supercell's settings. Unless it is said below, a deep level stays put while those edges move, so its depth changes by that edge's shift.", "With r²SCAN, VASP also relaxed the states that are stable or nearly so in a larger supercell, of 192 atoms whose images lie 15.2 Å apart, and corrected them likewise. That changed their energies by −0.03 eV at +1, −0.33 eV at 0 and +0.03 eV at −1. The results include those changes, while the structures and any other state's energy are the first cell's. Counting from the valence-band top, the first cell alone gave (+1/−1) at 3.26 eV.", "The level (+1/−1) takes more than one electron at once, but there the charge 0 lies 0.07 eV higher by a hydrogen-like estimate, so near that a negative U isn't shown.", "At a charge of +1, it has 4 Zn at 2.55 to 2.59 Å, where S had 4 Zn at 2.33 Å. At a charge of −1, it has 3 Zn at 2.32 to 2.54 Å, where S had 4 Zn at 2.33 Å (of which 1 Zn is now 3.30 Å away), and lies 1.0 Å off the site, and one Zn atom has moved 1.2 Å off its site.", "The levels on the other sites are only for information, and are from r²SCAN's energies in the first supercell, counted from HSE06's valence-band top. On S2 it costs 0.01 eV more in mid-gap, and has (+1/−1) unsettled at 3.27 eV. On S3 it costs 0.02 eV more in mid-gap, and has (+1/−1) at 3.28 eV. So a lower state on another site may have been missed.", "Cl₂ is taken as no richer than at 1000 K and 1 bar, and all else is at 0 K. With the Fermi level less than 1.44 eV above the valence-band top its energy is below zero, so it would form until it had pushed the Fermi level back.", "The level (+1/−1) lies so near the conduction-band bottom that the charge −1 may not be stable. Only the nearest neighbours are listed, so longer bonds may be left out. An element's sites are numbered in the order in which the structure lists them. HSE06 often makes so wide a gap too narrow, by a few tenths of an eV or, in the widest, by over 2 eV, so levels may lie further from one edge or both than is given, and one just inside the true gap may be missed. The edges' error also passes into the formation energies of charged states, and of those with a shallow or localised carrier.", "Another form of this crystal is 1 meV per atom lower, so this one may be unstable to a distortion that this supercell can't hold."]}, "run_times": {"this_property": ["Our DFT code, r²SCAN single point (12 atoms, 72 k-points): 22 s on 4 vCPUs (Intel Xeon).", "Our DFT code, HSE06 single point (12 atoms, 72 k-points): 31 s on 16 vCPUs (AMD EPYC).", "Our DFT code, r²SCAN single point with band energies (12 atoms, 128 k-points, bands at 4 k-points): 31 s on 4 vCPUs (Intel Xeon).", "Our DFT code, r²SCAN DFPT Γ-point phonons, permittivity and Born charges with their ground state (12 atoms, 98 k-points, further k-points of its own for the field's response): 44 s on 16 vCPUs (AMD EPYC).", "pydefect, finite-size charge corrections, 49 runs: 2 to 6 s each on 4 vCPUs, summing to 2.2 min.", "Its runs, timed or not, include those on the perfect crystal, and any on an element, but not those behind its hull of competing phases."]}}